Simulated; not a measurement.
{"formula": "HgGa2S4", "space_group": "I-4", "property": "relaxed structure and ground state", "method": {"name": "HSEsol", "program": "dft", "in_general": "The crystal is relaxed with density functional theory in a plane-wave PAW code, using HSEsol, a hybrid of PBEsol with a quarter of exact exchange at short range, with spin. DFT starts from a learned potential's guess (PET-MAD or PET-OMat) where that lies near the starting structure, and from the starting structure too where the guess goes far. A few collinear magnetic orders are tried wherever a moment survives, and the relaxation keeps the starting symmetry unless such an order lowers it. All this is at 0 K, for perfectly ordered crystals, without zero-point energy, spin–orbit coupling, a Hubbard U or long-range dispersion forces. Here r²SCAN relaxes each crystal first and searches its magnetic orders. HSEsol then relaxes it again on a coarser k-mesh, and its energy is corrected to the usual mesh by the change that r²SCAN shows between the two. In HSE06, where we tested it, that leaves an error of about 2 meV per atom in an insulator, and up to 20 in a metal. Where both functionals give a crystal no moments and a gap of over 0.15 eV, and r²SCAN shows that the coarser mesh displaces its structure, that is corrected in the same way.", "caveats": ["HSEsol keeps HSE06's screening length, which HSE06's authors chose partly by its agreement with 13 solids' measured band gaps, and this crystal may have been among them."]}, "structure": {"cell": {"a": 5.517, "c": 10.189}, "sites": [["Hg", "2a", 0, 0, 0], ["Ga", "2b", 0, 0, 0.5], ["Ga", "2c", 0, 0.5, 0.25], ["S", "8g", 0.2299, 0.2305, 0.6369]], "relaxed_in": "HSEsol", "starting_structure": "a measured one from the Crystallography Open Database", "before_relaxation": {"space_group": "I-4", "cell": {"a": 5.511, "c": 10.239}, "sites": [["Hg", "2a", 0, 0, 0], ["Ga", "2b", 0, 0, 0.5], ["Ga", "2c", 0, 0.5, 0.25], ["S", "8g", 0.2282, 0.2325, 0.6374]]}}, "values": {"volume_Å3_per_atom": 22.15, "density_g_per_cm3": 5.02, "formation_energy_eV_per_atom": -0.683, "band_gap_eV": 2.66, "least_direct_gap_eV": 2.66, "magnetic_order": "none"}, "measured": ["Measured at an unlisted temperature: a = 5.511 Å and c = 10.239 Å (Schwer and Krämer, Zeitschrift für Kristallographie 190, 103, 1990; COD 8104319). The relaxed volume is 0.3% smaller. In the measured cell, the relaxed fractional coordinates put every atom within 0.02 Å of its measured place."], "notes_on_the_results": {"notes": ["Relaxed HgGa₂S₄: space group I-4, 7 atoms in the primitive cell, 22.15 Å³ per atom, 5.02 g/cm³", "Neighbours: Hg has 4 S at 2.52 Å [HgS₄ tetrahedron]. Ga1 has 4 S at 2.27 Å [GaS₄ tetrahedron, angles 104 to 112°]. Ga2 has 4 S at 2.27 Å [GaS₄ tetrahedron, angles 105 to 119°]. S has 2 Ga at 2.27 Å (111° apart) and 1 Hg at 2.52 Å. The shortest Hg–Ga distance is 3.75 Å and Ga–Ga 3.75 Å.", "Formation energy: −0.683 eV per atom, from solid Hg (space group R-3m), α-Ga (space group Cmce) and orthorhombic S₈ (space group Fddd).", "Magnetism: no moments.", "r²SCAN had relaxed the crystal to 22.89 Å³ per atom.", "Band gap (HSEsol): 2.66 eV, direct, at Γ. On this structure r²SCAN's gap is 2.17 eV, and direct."]}, "run_times": {"this_calculation": ["r²SCAN single point, 4 runs (7 atoms): from 6 s (32 k-points) to 12 s (245 k-points) on 4 vCPUs (AMD EPYC), summing to 35 s.", "r²SCAN relaxation (7 atoms, 4×4×4 k-mesh, 4 steps): 11 s on 4 vCPUs (AMD EPYC).", "HSEsol relaxation (7 atoms, 32 k-points, 4 steps): 48 s on 16 vCPUs (AMD EPYC).", "r²SCAN single point with band energies, 2 runs (7 atoms, 4×4×4 k-mesh): 11 s (bands at 80 k-points) and 11 s (bands at 18 k-points) on 4 vCPUs (AMD EPYC).", "HSEsol single point with band energies (7 atoms, 4×4×4 k-mesh, bands at 1 k-point): 20 s on 16 vCPUs (AMD EPYC).", "Together these used 23 vCPU-minutes."]}}